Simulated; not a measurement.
{"formula": "Y2CrIr3", "space_group": "R-3m", "property": "Mössbauer parameters", "of": {"nucleus": "193Ir"}, "method": {"name": "r²SCAN", "program": "dft", "known_error": "These runs use the DFT code's usual PAW data, as the ground state did."}, "notes": ["The hyperfine field rests on the calculated magnetic order, leaves out its orbital and dipolar parts, which can be as large, and isn't given as a value. It has hardly been tested at this nucleus, and may be several times off.", "Spin–orbit coupling is left out, which can move the gradients at and beside Ir. In our tests it moved some heavy elements' by next to nothing, and Bi's in Bi₂Se₃ by over half.", "The gradients are those of the magnetic state, whose order, uneven filling of the orbitals or slight distortion can give a site a gradient or an asymmetry that the structure's symmetry forbids.", "Where the asymmetry is near 1, the signs and Vzz's axis say little.", "The remaining notes are on the crystal's structure and ground state.", "r²SCAN can give a metal moments that are too large, or that the real one lacks, and can choose the wrong order."], "structure": {"cell": {"a": 5.49, "c": 12.206}, "sites": [["Y", "6c", 0, 0, 0.3737], ["Cr", "3a", 0, 0, 0], ["Ir", "9d", 0.5, 0, 0.5]], "relaxed_in": "r²SCAN", "starting_structure": "a guess, made by putting other elements into another crystal's structure, and relaxing or resizing it with learned potentials"}, "values": {"sites": {"Ir": {"isomer_shift_mm_per_s": 1.24, "quadrupole_splitting_mm_per_s": -3.91, "Vzz_1e21_V_per_m2": -22.4, "asymmetry": 0.92, "Vzz_axis": "at 47° to its shortest bond (to Cr)", "contact_hyperfine_field_T": null}}}, "ground_state": {"method": "r²SCAN", "program": "dft", "energy_above_hull_meV_per_atom": 0, "magnetic_order": "antiferromagnetic"}, "notes_on_the_results": {"notes": ["The parameters are for atoms at rest. Velocities are for the γ ray of 73 keV. The splitting has the sign of eQVzz, for the ground level's tabulated quadrupole moment Q of +751 mb (Stone, IAEA, INDC(NDS)-0833, 2021).", "At Ir the calculation gives a contact hyperfine field of zero.", "By Löwdin's projections in the DFT code, Ir's d orbitals hold 8.03 electrons, and dxy + dx²−y² − (dxz + dyz)/2 − dz² is +0.19, with z along the axis of Vzz. These counts move charge from anions to cations, so they compare only between sites with like neighbours, and to about 0.03 electron. A positive imbalance makes Vzz more positive, but uneven p orbitals, which aren't counted, often outweigh it.", "The isomer shift is against Ir metal, from the density at the nucleus by a straight line that is fitted to the measured shifts of 7 sites. So few sites make the known error itself unsure, and five of them are complex ions, which we calculated in salts of our own choice."]}, "run_times": {"this_property": ["r²SCAN single point with electric field gradients (12 atoms, 1,323 k-points, spin-polarised): 2.5 min on 16 vCPUs (Intel Xeon).", "r²SCAN single point with electric field gradients on a coarser k-mesh as a check (12 atoms, 500 k-points, spin-polarised): 3.1 min on 4 vCPUs (Intel Xeon).", "r²SCAN single point (12 atoms, 500 k-points, spin-polarised): 35 s on 16 vCPUs (AMD EPYC).", "Together these used 62 vCPU-minutes."]}}